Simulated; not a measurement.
{"formula": "Ba3SrCo4O12", "space_group": "Pmm2", "property": "piezoelectric response", "method": {"name": "r²SCAN+U (U = 2.3 eV on Co), from the Berry phases and stresses of strained cells, the Born charges and the vibrations at Γ, at 0 K", "program": "dft", "known_error": "In our tests of r²SCAN on three crystals like wurtzite, d₃₃ was 2 to 20% from the measured one, and a soft crystal's coefficients, or those whose electrons' and atoms' parts largely cancel, can be much further off; none of those tests was on a magnet."}, "notes": ["The remaining notes are on the crystal's structure and ground state.", "In our tests on oxides, the gap in r²SCAN with a U missed measured ones by 0.5 eV on average, and was about as often too wide as too narrow.", "r²SCAN+U can choose the wrong magnetic order, or give one to a crystal that really has none."], "caution": "The crystal's structure or ground state is in some doubt; see the notes after the results.", "structure": {"cell": {"a": 4.749, "b": 5.611, "c": 9.705}, "sites": [["Ba", "1a", 0, 0, 0], ["Ba", "1b", 0, 0.5, 0.4976], ["Ba", "1c", 0.5, 0, 0.6665], ["Sr", "1d", 0.5, 0.5, 0.1645], ["Co", "2e", 0.2498, 0, 0.329], ["Co", "2f", 0.2498, 0.5, 0.8365], ["O", "1a", 0, 0, 0.4804], ["O", "1b", 0, 0.5, 0.9872], ["O", "1c", 0.5, 0, 0.1788], ["O", "1d", 0.5, 0.5, 0.6859], ["O", "2g", 0, 0.2236, 0.2552], ["O", "2g", 0, 0.2785, 0.7605], ["O", "2h", 0.5, 0.2249, 0.4013], ["O", "2h", 0.5, 0.28, 0.9133]], "relaxed_in": "r²SCAN+U (U = 2.3 eV on Co)", "starting_structure": "a calculated one from the Materials Project"}, "values": {"largest_longitudinal_e_C_per_m2": null, "largest_longitudinal_d_pC_per_N": null, "largest_shear_d_pC_per_N": null, "size_of_hydrostatic_d_pC_per_N": null, "largest_longitudinal_g_mV_m_per_N": null, "largest_thickness_coupling_k2_percent": null, "largest_shear_thickness_coupling_k2_percent": null, "largest_clamped_film_e31f_C_per_m2": null, "largest_harvesting_figure_GPa": null, "e_C_per_m2": null, "d_pC_per_N": null}, "ground_state": {"method": "r²SCAN+U", "program": "dft", "energy_above_hull_meV_per_atom": 11, "magnetic_order": "antiferromagnetic", "kind_of_order_is_decided_in_this_method": false}, "notes_on_the_results": {"notes": ["No reliable coefficients were found. A vibration at Γ is imaginary, at 197i cm⁻¹, so in r²SCAN+U the crystal would distort, unless zero-point motion or heat holds it. The response to a strain is given only at a minimum. That vibration's kinetic energy is 100% O. Moving the atoms along the vibration at 197i cm⁻¹ would lower the space group to P2.", "The remaining notes are on the crystal's structure and ground state.", "The magnetic order is undecided, since the lowest states are too close to rank with confidence.", "The gap depends on the order: in r²SCAN+U and on the same k-points, another state, with a net moment of 4.0 μB per formula unit, has a gap that is 0.10 eV narrower."]}, "run_times": {"this_property": ["r²SCAN+U finite-difference Γ-point phonons with their ground state (40 atoms, 36 k-points, spin-polarised): 78 min on 16 vCPUs (AMD EPYC).", "r²SCAN+U single point with Berry-phase polarisation, 77 runs (40 atoms, 54 k-points, spin-polarised): 32 s to 2.3 min each on 16 vCPUs (AMD EPYC), summing to 1.9 h.", "HSE06 single point (40 atoms, 8 k-points, spin-polarised): 46 min on 16 vCPUs (AMD EPYC).", "HSE06 DFPT permittivity and Born charges with their ground state (40 atoms, 8 k-points, further k-points of its own for the field's response, spin-polarised): 13 min on 32 vCPUs (AMD EPYC).", "Together these used 70 vCPU-hours."]}}